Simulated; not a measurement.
{"material": "amorphous Sc₀.₆Sr₀.₄O₀.₇₉N₀.₃₄ on 4H-SiC", "family": "amorphous insulators on GaN and silicon carbide", "design": {"channel": "4H-SiC", "host": "Sc", "guest": "Sr", "share": 0.4, "nitrogen": 0.3}, "what": "one cell of amorphous Sc₀.₆Sr₀.₄O₀.₇₉N₀.₃₄", "formula": "Sc30Sr20N16O41", "method": "Quenched from the melt with the learned potential PET-MAD, which also gave the vibrations, and relaxed with its cell in r²SCAN (our DFT code). The gap with vibrations is from one snapshot, so its difference from the gap at rest is noisy. A gap is at Γ. It passes over one filled level for every 20 anions, and up to as many empty ones that are spread over fewer than ten atoms. The optical permittivity is from r²SCAN in VASP.", "check_against_measurements": {"summary": "Barriers for holes were compared with 18 photoemission values from three groups, mostly of simple oxides on GaN. A change of insulator within one group's values was 0.63 eV off, against 1.03 eV for predicting no change, but among the metal oxides alone it was hardly better than predicting no change. Barriers for electrons failed the same check (1.6 eV off, no better than no change), and oxynitrides, the interface's own dipole and the other properties are unchecked.", "properties": {"barrier for holes": {"bar": "missed, with an error in a change of 0.63 eV, where 0.5 was allowed and predicting no change gives 1.03", "least_change_taken_as_resolved": "0.65 eV"}}, "failed": {"barrier for electrons": "an error in a change of 1.63 eV, against a bar of 0.50 and 1.60 for predicting no change"}}, "known_limit": "Against 12 measured cases on GaN and SiC, ten of this method's conduction edges were within about 0.8 eV, as often high as low. MgO's was about 3 eV too low, and that of an oxide of Al and Ti 1.5 eV too high. So a change in the barrier for electrons between insulators was no better than predicting none.", "caveats": ["By our own rule, a cell is partly crystallised if its cations' strongest Bragg peak is over half a perfect crystal's. Glassy ones have 0.15 to 0.4 of it, and some lie between.", "The hybrid's gaps of these glasses can miss those of real films by about 2 eV either way. Silica's is 9.9 eV against a measured 8.9 (Afanas'ev and Stesmans, 2000), and MgO's barriers on GaN are 2.3 eV for holes and 0.1 for electrons, against a measured 1.2 and 2.8 (Supardan and colleagues, 2019)."], "quench_ps": 13.8, "partly_crystallised": false, "gap_ev": {"r2scan": 2.348, "hse06": 3.069, "dielectric_dependent_pbe0": 3.735, "dielectric_dependent_pbe0_with_vibrations": 3.543}, "cations": {"Sc": {"anions_around": 4.633, "median_bond_angstrom": 2.061}, "Sr": {"anions_around": 5.55, "median_bond_angstrom": 2.588}}, "largest_force_left_ev_angstrom": 0.055, "structure_from_learned_potential": {"lattice_angstrom": [[12.088, 0.0, 0.0], [0.0, 12.088, 0.0], [0.0, 0.0, 12.088]], "sites_fractional": [["O", 0.8029, 0.386, 0.0159], ["Sr", 0.2481, 0.4984, 0.8549], ["O", 0.6995, 0.7194, 0.3079], ["N", 0.8971, 0.1554, 0.9483], ["N", 0.91, 0.9155, 0.6052], ["O", 0.51, 0.8504, 0.5739], ["Sc", 0.5571, 0.3118, 0.5266], ["Sc", 0.8805, 0.8275, 0.4686], ["Sc", 0.71, 0.5205, 0.036], ["Sc", 0.9295, 0.9923, 0.9982], ["Sc", 0.0856, 0.7388, 0.85], ["Sc", 0.7165, 0.7873, 0.9415], ["Sc", 0.7684, 0.5878, 0.3894], ["N", 0.1616, 0.4098, 0.6521], ["O", 0.6121, 0.6406, 0.494], ["O", 0.178, 0.6822, 0.7213], ["Sc", 0.8086, 0.6031, 0.8199], ["O", 0.2734, 0.912, 0.6529], ["Sr", 0.0164, 0.5824, 0.6331], ["Sc", 0.2959, 0.7157, 0.2979], ["O", 0.0802, 0.3909, 0.1862], ["O", 0.6692, 0.1879, 0.1417], ["Sr", 0.6762, 0.348, 0.259], ["Sc", 0.0203, 0.6384, 0.3397], ["Sr", 0.8137, 0.3193, 0.5734], ["O", 0.8546, 0.1578, 0.692], ["N", 0.0172, 0.9032, 0.8552], ["Sr", 0.9836, 0.5181, 0.0562], ["N", 0.6875, 0.7302, 0.7818], ["Sr", 0.6674, 0.0007, 0.0705], ["Sr", 0.2902, 0.6006, 0.5751], ["Sc", 0.7894, 0.0331, 0.585], ["O", 0.3404, 0.0051, 0.3952], ["Sc", 0.7753, 0.0976, 0.8306], ["O", 0.4725, 0.8601, 0.8264], ["N", 0.8914, 0.5499, 0.2685], ["N", 0.6041, 0.5358, 0.1663], ["O", 0.8919, 0.2596, 0.2241], ["Sc", 0.8121, 0.2289, 0.0723], ["Sr", 0.8432, 0.773, 0.1801], ["Sr", 0.4001, 0.931, 0.9979], ["N", 0.8522, 0.9787, 0.1536], ["Sr", 0.0846, 0.22, 0.0844], ["Sc", 0.2389, 0.7061, 0.0548], ["Sr", 0.0944, 0.9387, 0.2427], ["O", 0.5955, 0.7961, 0.0662], ["Sr", 0.3796, 0.1985, 0.3605], ["O", 0.655, 0.2039, 0.8897], ["Sc", 0.5222, 0.5293, 0.4108], ["O", 0.9779, 0.801, 0.333], ["O", 0.794, 0.1395, 0.4543], ["Sc", 0.1098, 0.362, 0.5041], ["O", 0.5733, 0.2337, 0.3816], ["O", 0.2791, 0.7614, 0.4556], ["Sc", 0.4012, 0.9382, 0.2585], ["N", 0.4138, 0.5933, 0.2959], ["O", 0.0497, 0.062, 0.3939], ["O", 0.4013, 0.6375, 0.7422], ["O", 0.8875, 0.6574, 0.4827], ["N", 0.2427, 0.8237, 0.9123], ["N", 0.8072, 0.6499, 0.9933], ["Sc", 0.5945, 0.8648, 0.7211], ["N", 0.7813, 0.938, 0.9004], ["O", 0.116, 0.6262, 0.9696], ["O", 0.153, 0.3196, 0.9296], ["Sr", 0.5048, 0.1556, 0.7517], ["O", 0.3978, 0.3412, 0.1906], ["Sc", 0.8823, 0.851, 0.7653], ["Sc", 0.9278, 0.1546, 0.3614], ["Sc", 0.4382, 0.4997, 0.151], ["Sr", 0.485, 0.2177, 0.0597], ["N", 0.3555, 0.5873, 0.032], ["O", 0.0847, 0.5035, 0.4202], ["Sc", 0.3284, 0.3379, 0.6096], ["Sr", 0.4989, 0.6611, 0.9133], ["O", 0.6371, 0.3287, 0.6775], ["Sc", 0.7101, 0.3562, 0.8299], ["O", 0.1002, 0.024, 0.0497], ["Sc", 0.3565, 0.8929, 0.5165], ["O", 0.6645, 0.0195, 0.6997], ["O", 0.9636, 0.3025, 0.439], ["O", 0.6383, 0.4959, 0.8808], ["Sc", 0.259, 0.2197, 0.8522], ["Sr", 0.0962, 0.0063, 0.6134], ["O", 0.5074, 0.8307, 0.3221], ["Sc", 0.5641, 0.7035, 0.2077], ["O", 0.1557, 0.6458, 0.2362], ["N", 0.447, 0.447, 0.5348], ["Sr", 0.2383, 0.4504, 0.2819], ["O", 0.2489, 0.3157, 0.4447], ["O", 0.3637, 0.3175, 0.7742], ["Sr", 0.0018, 0.2663, 0.7986], ["O", 0.1503, 0.1161, 0.7836], ["Sc", 0.9642, 0.3985, 0.2954], ["O", 0.7307, 0.909, 0.4597], ["O", 0.8423, 0.4345, 0.7549], ["O", 0.4813, 0.0442, 0.1653], ["Sc", 0.3169, 0.791, 0.7633], ["Sc", 0.608, 0.7982, 0.447], ["Sc", 0.1543, 0.9783, 0.8977], ["N", 0.2999, 0.8351, 0.1755], ["N", 0.937, 0.6902, 0.7743], ["O", 0.3653, 0.1192, 0.9277], ["Sr", 0.5722, 0.5525, 0.676], ["O", 0.4343, 0.2131, 0.5718], ["O", 0.6855, 0.4412, 0.4346], ["Sr", 0.6606, 0.0654, 0.324]]}, "structure_after_r2scan": {"lattice_angstrom": [[12.315, -0.036, -0.044], [-0.036, 12.017, 0.088], [-0.044, 0.088, 11.898]], "sites_fractional": [["O", 0.7937, 0.3855, 0.014], ["Sr", 0.2477, 0.4922, 0.8568], ["O", 0.7031, 0.7225, 0.3054], ["N", 0.9034, 0.1588, 0.9501], ["N", 0.9154, 0.9175, 0.6101], ["O", 0.5121, 0.8582, 0.5661], ["Sc", 0.5581, 0.3117, 0.5287], ["Sc", 0.8825, 0.8246, 0.4759], ["Sc", 0.7067, 0.5222, 0.0393], ["Sc", 0.9272, 0.9971, 0.0096], ["Sc", 0.0845, 0.7338, 0.8483], ["Sc", 0.7141, 0.7886, 0.9414], ["Sc", 0.7667, 0.588, 0.3897], ["N", 0.1547, 0.3931, 0.6549], ["O", 0.6089, 0.6404, 0.4888], ["O", 0.1766, 0.6757, 0.7195], ["Sc", 0.8052, 0.6061, 0.8181], ["O", 0.2716, 0.9096, 0.6477], ["Sr", 0.0118, 0.5687, 0.6382], ["Sc", 0.292, 0.7136, 0.2954], ["O", 0.0738, 0.3923, 0.1853], ["O", 0.6633, 0.1901, 0.1452], ["Sr", 0.683, 0.3474, 0.2623], ["Sc", 0.0162, 0.6374, 0.3435], ["Sr", 0.8132, 0.3179, 0.5721], ["O", 0.8589, 0.1579, 0.6916], ["N", 0.0131, 0.895, 0.871], ["Sr", 0.9765, 0.5265, 0.0576], ["N", 0.6886, 0.735, 0.7784], ["Sr", 0.66, 0.005, 0.0685], ["Sr", 0.288, 0.5976, 0.571], ["Sc", 0.7936, 0.0328, 0.5856], ["O", 0.334, 0.0052, 0.3871], ["Sc", 0.7813, 0.0981, 0.8315], ["O", 0.4709, 0.8572, 0.8202], ["N", 0.8889, 0.5512, 0.2687], ["N", 0.6013, 0.5348, 0.1726], ["O", 0.883, 0.2653, 0.2222], ["Sc", 0.8059, 0.2243, 0.0713], ["Sr", 0.8446, 0.785, 0.1842], ["Sr", 0.3995, 0.9324, 0.9899], ["N", 0.8419, 0.0008, 0.163], ["Sr", 0.0778, 0.2215, 0.0838], ["Sc", 0.2398, 0.7043, 0.0513], ["Sr", 0.1113, 0.9374, 0.2554], ["O", 0.5922, 0.7968, 0.0614], ["Sr", 0.3818, 0.2011, 0.3601], ["O", 0.6675, 0.2009, 0.898], ["Sc", 0.5223, 0.5272, 0.4044], ["O", 0.9798, 0.8037, 0.3377], ["O", 0.7939, 0.1379, 0.451], ["Sc", 0.1088, 0.352, 0.5013], ["O", 0.5732, 0.2341, 0.3832], ["O", 0.2863, 0.7628, 0.4529], ["Sc", 0.4031, 0.9387, 0.254], ["N", 0.4113, 0.5961, 0.2945], ["O", 0.0506, 0.067, 0.3934], ["O", 0.4, 0.6377, 0.7351], ["O", 0.8875, 0.6528, 0.4852], ["N", 0.2402, 0.823, 0.9102], ["N", 0.8025, 0.6526, 0.9958], ["Sc", 0.593, 0.8678, 0.716], ["N", 0.7855, 0.9394, 0.9096], ["O", 0.1174, 0.6209, 0.9695], ["O", 0.1632, 0.31, 0.9301], ["Sr", 0.5134, 0.1635, 0.757], ["O", 0.3906, 0.3449, 0.1926], ["Sc", 0.8842, 0.851, 0.7723], ["Sc", 0.9223, 0.1478, 0.3517], ["Sc", 0.4363, 0.5019, 0.1508], ["Sr", 0.4841, 0.2253, 0.0624], ["N", 0.3555, 0.5877, 0.0279], ["O", 0.0815, 0.5008, 0.4236], ["Sc", 0.3294, 0.3347, 0.6057], ["Sr", 0.4983, 0.6603, 0.9079], ["O", 0.639, 0.3257, 0.6817], ["Sc", 0.7178, 0.3588, 0.8367], ["O", 0.0974, 0.0225, 0.0612], ["Sc", 0.3584, 0.8962, 0.5141], ["O", 0.67, 0.0205, 0.7021], ["O", 0.9625, 0.2963, 0.4374], ["O", 0.64, 0.4977, 0.8802], ["Sc", 0.2646, 0.2138, 0.849], ["Sr", 0.0996, 0.0087, 0.6072], ["O", 0.5243, 0.846, 0.3116], ["Sc", 0.5663, 0.7082, 0.2061], ["O", 0.1508, 0.6475, 0.237], ["N", 0.4475, 0.4452, 0.5322], ["Sr", 0.2325, 0.4501, 0.2774], ["O", 0.2495, 0.3162, 0.4427], ["O", 0.3642, 0.3206, 0.7728], ["Sr", 0.0125, 0.2595, 0.7933], ["O", 0.1533, 0.1067, 0.7874], ["Sc", 0.9609, 0.3976, 0.2962], ["O", 0.7365, 0.9054, 0.4665], ["O", 0.8414, 0.4402, 0.7535], ["O", 0.4746, 0.048, 0.1573], ["Sc", 0.313, 0.788, 0.76], ["Sc", 0.6117, 0.8004, 0.4448], ["Sc", 0.1471, 0.9732, 0.9067], ["N", 0.3037, 0.8335, 0.172], ["N", 0.9365, 0.6888, 0.7752], ["O", 0.3809, 0.1226, 0.9203], ["Sr", 0.57, 0.5501, 0.6735], ["O", 0.4339, 0.2118, 0.5729], ["O", 0.6855, 0.4401, 0.44], ["Sr", 0.659, 0.064, 0.3248]]}, "run_times": ["r²SCAN and HSE06 on the channel's crystal in our DFT code (8 atoms): 8 s on 16 vCPUs (Intel Xeon).", "melt, quench and vibrations of the glass with PET-MAD, 6 runs (107 atoms): 1,844 to 2,069 s each on 4 vCPUs (AMD EPYC).", "r²SCAN relaxation of the glass in our DFT code, 6 runs (107 atoms): 149 to 769 s each on 16 vCPUs (AMD EPYC, Intel Xeon).", "levels of the glass in our DFT code, once with HSE06 and twice with dielectric-dependent PBE0, 6 runs (107 atoms): 296 to 974 s each on 16 vCPUs (AMD EPYC, Intel Xeon).", "melt and quench of the insulator on the channel with PET-MAD, 10 runs (285 atoms): 711 to 4,258 s each on 16 vCPUs (AMD EPYC, Intel Xeon).", "r²SCAN relaxation of the stack in our DFT code, 10 runs (381 atoms): 263 to 419 s each on 16 vCPUs (AMD EPYC)."]}